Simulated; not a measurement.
{"formula": "La2IrSn4", "space_group": "Amm2", "property": "electric field gradients and quadrupole couplings", "method": {"name": "r²SCAN", "program": "dft", "known_error": "These runs use's own PAW data, which differ from the ground state's."}, "notes": ["The gradients are for atoms at rest. Vzz is the tensor's principal value of largest size. A coupling is the size of eQVzz/h, for the isotope's tabulated quadrupole moment Q (Stone, IAEA, INDC(NDS)-0833, 2021). A site's number counts its element's sites in the structure's order.", "Spin–orbit coupling is left out, which can move the gradients at and beside Ir and Sn. In our tests it moved some heavy elements' by next to nothing, and Bi's in Bi₂Se₃ by over half."], "caution": "Some of these results are doubtful; see the notes after them.", "structure": {"cell": {"a": 4.593, "b": 4.624, "c": 17.909}, "sites": [["La", "2a", 0, 0, 0], ["La", "2b", 0.5, 0, 0.2148], ["Ir", "2a", 0, 0, 0.7945], ["Sn", "2a", 0, 0, 0.367], ["Sn", "2a", 0, 0, 0.6506], ["Sn", "2b", 0.5, 0, 0.5475], ["Sn", "2b", 0.5, 0, 0.8664]], "relaxed_in": "r²SCAN", "starting_structure": "a calculated one from the Materials Project"}, "values": {"sites": {"La1": {"Vzz_1e21_V_per_m2": 1.53, "asymmetry": 0.95, "isotope": "139La", "quadrupole_coupling_size_MHz": 7.6, "highest_NQR_line_MHz": 1.47}, "La2": {"Vzz_1e21_V_per_m2": 4.69, "asymmetry": 0.33, "isotope": "139La", "quadrupole_coupling_size_MHz": 23.4, "highest_NQR_line_MHz": 4.95}, "Ir": {"Vzz_1e21_V_per_m2": -4.32, "asymmetry": 0.52, "Vzz_axis": "along a", "isotope": "191Ir", "quadrupole_coupling_size_MHz": 85.2, "highest_NQR_line_MHz": 44.5}, "Sn1": {"Vzz_1e21_V_per_m2": 29.4, "asymmetry": 0.31}, "Sn2": {"Vzz_1e21_V_per_m2": 9.63, "asymmetry": 0.03}, "Sn3": {"Vzz_1e21_V_per_m2": -18.5, "asymmetry": 0.31}, "Sn4": {"Vzz_1e21_V_per_m2": 31.3, "asymmetry": 0.18}}}, "ground_state": {"method": "r²SCAN", "program": "dft", "energy_above_hull_meV_per_atom": 50, "magnetic_order": "none"}, "notes_on_the_results": {"notes": ["By Löwdin's projections in the DFT code, Ir's d orbitals hold 8.21 electrons, and dxy + dx²−y² − (dxz + dyz)/2 − dz² is +0.01, with z along the axis of Vzz. These counts move charge from anions to cations, so they compare only between sites with like neighbours, and to about 0.03 electron. A positive imbalance makes Vzz more positive, but uneven p orbitals, which aren't counted, often outweigh it.", "The gradient at Ir is less sure than the known error says.", "At La1, La2, Sn1, Sn2, Sn3 and Sn4, a coarser mesh of k-points may change the gradient by up to a quarter, or by 0.04 × 10²¹ V/m² where it is small.", "Where the asymmetry is near 1, Vzz's sign and axis say little.", "The remaining notes are on the crystal's structure and ground state.", "The crystal lies 50 meV per atom above another structure of this formula, one built by analogy in space group Pnma."]}, "run_times": {"this_property": ["r²SCAN single point with electric field gradients (7 atoms, 2,160 k-points): 4.1 min on 4 vCPUs (Intel Xeon).", "r²SCAN single point with electric field gradients on a coarser k-mesh as a check (7 atoms, 1,008 k-points): 1.9 min on 4 vCPUs (Intel Xeon).", "r²SCAN single point (7 atoms, 448 k-points): 46 s on 4 vCPUs (AMD EPYC).", "Together these used 27 vCPU-minutes."]}}